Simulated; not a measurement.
{"formula": "Rb4PbCu3F12", "space_group": "Im-3m", "property": "magnetic ground state among collinear orders", "method": {"name": "r²SCAN+U (U = 3 eV on Cu)", "program": "dft", "known_error": "It can choose the wrong order, or give one to a crystal that really has none, and on three antiferromagnets of divalent Cu in our tests, r²SCAN with a U made the strongest coupling 1.3 to 1.9 times the measured one. Its competing phases and elements may have used any of our builds. Put on one zero, their energies agreed within 0.13 meV per atom in nine of ten, but about one magnetic run in fifty ended in another state."}, "notes": ["The moments are spins alone, and a site's is that within a sphere whose radius is about 0.4 of its atom's shortest bond.", "A label such as F2 counts that element's sites, in the structure's order.", "The values with spin–orbit coupling rest on a further run, with no atom moved and the spins started along c. All the others leave it out.", "In our tests on five chlorides and bromides, the gap in r²SCAN with a U was up to 1.5 eV too narrow. We have tested no fluoride, whose gap may be several eV too narrow.", "Where Cu is beyond divalent, the gap and the moments can be false: r²SCAN with a U gave both to LaCuO₃, whose films are paramagnetic metals (Wang et al., arXiv:2504.07369, 2025)."], "caution": "Some of these results are doubtful; see the notes after them.", "values": {"magnetic_order": "antiferromagnetic", "kind_of_order_is_decided_in_this_method": true, "net_moment_μB_per_formula_unit": 0.0, "site_moments_μB": {"Cu": [0.8, -0.8], "F2": [0.04, -0.04]}, "with_spin_orbit": {"sizes_of_spin_moments_μB": {"Cu": 0.8}}, "without_it_on_the_same_k_points": {"sizes_of_spin_moments_μB": {"Cu": 0.8}}, "list_of_orders": [{"order": "the ground state's order (spins opposed in all of the Cu–Cu pairs at 4.26 Å)", "energy_meV_per_magnetic_atom": -3.8}, {"order": "spins opposed in 2/3 of the Cu–Cu pairs at 4.26 Å", "energy_meV_per_magnetic_atom": -2.0}, {"order": "spins opposed in 1/3 of the Cu–Cu pairs at 4.26 Å", "energy_meV_per_magnetic_atom": -0.9}, {"order": "parallel spins", "energy_meV_per_magnetic_atom": 0}]}, "structure": {"cell": {"a": 8.519}, "sites": [["Rb", "8c", 0.25, 0.25, 0.25], ["Pb", "2a", 0, 0, 0], ["Cu", "6b", 0, 0.5, 0.5], ["F", "12d", 0.25, 0, 0.5], ["F", "12e", 0.278, 0, 0]], "relaxed_in": "r²SCAN+U (U = 3 eV on Cu)", "starting_structure": "a calculated one from the Alexandria database"}, "ground_state": {"method": "r²SCAN+U", "program": "dft", "energy_above_hull_meV_per_atom": 45}, "notes_on_the_results": {"notes": ["By their coarse meshes of k-points, the list's energies can be several meV off.", "Spins are opposed in all of the Cu–Cu pairs at 4.26 Å and in none at 6.02 Å. The spins form alternating (111) layers, 2.5 Å apart. The pairs that F bridges at over 140° are Cu–F–Cu at 4.26 Å (180°), all opposed.", "This is the lowest state found from five collinear starts. The list's distances and energies, per Cu, are from rougher runs with fewer k-points, on the structure relaxed from parallel spins. With the full k-points, and relaxed only where that promised a gain, this state lies 3.8 meV per Cu below parallel spins. Relaxing this order promised next to no gain, so its structure is the one to which the parallel start relaxed. The list leaves out the state without moments, which lies at +828.", "The electrons with a U may settle in several states, and this is the lowest that a search found in this cell."]}}